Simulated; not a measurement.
{"formula": "Ir3Cu", "space_group": "R-3m", "property": "plasma frequency and Fermi velocity", "method": {"name": "r²SCAN", "program": "The DFT code and BoltzTraP2 26.3.1", "known_error": "In our tests on 28 metals, its plasma frequencies missed the measured ones by 13% in the median and were mostly too high, most of all in the magnets Fe and FeSn, at 1.7 and 2.6 times the measured."}, "notes": ["BoltzTraP2 interpolated the bands from 420 irreducible k-points. The sums over the Fermi surface are at 300 K, without spin–orbit coupling. The plasma frequency is Drude's, unscreened. All electrons are taken to have one mean free path λ, which isn't calculated. Correlations that make electrons heavier are left out."], "structure": {"cell": {"a": 2.704, "c": 25.906}, "sites": [["Ir", "3a", 0, 0, 0], ["Ir", "6c", 0, 0, 0.2483], ["Cu", "3b", 0, 0, 0.5]], "relaxed_in": "r²SCAN", "starting_structure": "a calculated one from the Alexandria database"}, "values": {"plasma_frequency_eV": 7.61, "rms_fermi_velocity_1e5_m_per_s": 6.66, "resistivity_times_mean_free_path_1e-16_ohm_m2": 5.95, "lowest_plasma_frequency_eV": 6.13, "highest_plasma_frequency_eV": 8.25, "resistivity_times_mean_free_path_along_best_axis_1e-16_ohm_m2": 5.09, "resistivity_times_mean_free_path_along_worst_axis_1e-16_ohm_m2": 8.98}, "ground_state": {"method": "r²SCAN", "program": "dft", "energy_above_hull_meV_per_atom": 42, "magnetic_order": "none"}, "notes_on_the_results": {"notes": ["The plasma frequency is 8.25 eV in the ab plane and 6.13 along c, with a root mean square of 7.61. On their own k-mesh, these sums have 0.68 states per eV and atom at the Fermi level.", "The resistivity times λ is 5.09 × 10⁻¹⁶ Ω m² in the ab plane and 8.98 along c, with a harmonic mean of 5.95."]}, "run_times": {"this_property": ["r²SCAN single point with band energies, 3 runs (4 atoms, 1,024 k-points): from 12 s (bands at 160 k-points) to 14 s (bands at 420 k-points) on 4 vCPUs (AMD EPYC), summing to 39 s.", "BoltzTraP2, band interpolation and Boltzmann transport, 2 runs (4 atoms, 7 bands): 11 s (160 irreducible k-points) and 14 s (420 irreducible k-points) on 4 vCPUs (AMD EPYC).", "Together these used 4.3 vCPU-minutes."]}}